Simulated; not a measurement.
{"formula": "Au2ZrAl", "space_group": "Fm-3m", "property": "relaxed structure and formation energy", "method": {"name": "r²SCAN", "program": "our DFT code", "known_error": "On alloys and other crystals with few anions or none in our tests, it missed measured formation enthalpies by 0.05 eV per atom and volumes by 1.5% on average. Its competing phases and elements may have used one too. Put on one zero, their energies agreed within 0.13 meV per atom in nine of ten, but about one magnetic run in fifty ended in another state."}, "notes": ["A learned potential took the relaxation's first steps, and DFT finished it. No distortion of lower symmetry was looked for, except any that an order of spins or orbitals brings, so the crystal may be unstable against one.", "The values with spin–orbit coupling rest on a further run, with no atom moved. All the others leave it out. In our tests on six compounds, our DFT code and VASP differed by 0.01 eV per atom on average in the coupling's effect on the formation energy.", "The hull is built from a list of measured and predicted phases of these elements, in the same method. Most of those were relaxed by a learned potential and then loosely by DFT, which in a few left the potential's cell as it was.", "In our tests the cohesive energies of 22 transition metals missed by 0.4 eV per atom on average, and a compound carries its elements' errors in proportion.", "The states at the Fermi level are averaged over about 0.1 eV.", "The formation energy is relative to fcc Au, ω-Zr (lower in r²SCAN than its usual form) and fcc Al.", "Our list of phases has no other structure of this formula, so none was compared.", "The relaxed crystal is itself among the listed phases, one from the Materials Project."], "structure": {"cell": {"a": 6.61}, "sites": [["Au", "8c", 0.25, 0.25, 0.25], ["Zr", "4a", 0, 0, 0], ["Al", "4b", 0.5, 0.5, 0.5]], "relaxed_in": "r²SCAN", "before_relaxation": {"source": "a calculated one from the Materials Cloud three-dimensional crystals database, as copied in the data set Massive Atomic Diversity", "space_group": "Fm-3m", "cell": {"a": 6.559}, "sites": [["Au", "8c", 0.25, 0.25, 0.25], ["Zr", "4a", 0, 0, 0], ["Al", "4b", 0.5, 0.5, 0.5]]}}, "values": {"formation_energy_eV_per_atom": -0.578, "energy_above_hull_meV_per_atom": 39, "cohesive_energy_eV_per_atom": 4.61, "band_gap_eV": 0.0, "states_at_fermi_level_per_eV_per_atom": 0.3, "unenhanced_sommerfeld_coefficient_mJ_per_K2_per_mol_of_atoms": 0.7, "density_g_per_cm3": 11.78, "volume_Å3_per_atom": 18.05, "magnetic_order": "none", "formation_energy_with_spin_orbit_eV_per_atom": -0.604, "band_gap_with_spin_orbit_eV": 0.0, "states_at_fermi_level_with_spin_orbit_per_eV_per_atom": 0.3, "dimensions_of_bonding": 3, "is_polar": false, "nearest_neighbours_Å": {"Au–Al": 2.86, "Au–Zr": 2.86}, "neighbours": {"Au": "4 Al at 2.86 Å, 4 Zr at 2.86 Å and 6 Au at 3.31 Å", "Zr": "8 Au at 2.86 Å and 6 Al at 3.31 Å", "Al": "8 Au at 2.86 Å and 6 Zr at 3.31 Å"}, "lowest_mixture_of_other_formulas": [{"formula": "Zr6Au16Al7", "space_group": "Fm-3m", "share_of_atoms": 0.659, "formation_energy_eV_per_atom": -0.586, "structure_is_by_analogy": true}, {"formula": "ZrAuAl", "space_group": "Pnma", "share_of_atoms": 0.273, "formation_energy_eV_per_atom": -0.689, "structure_is_from": "Alexandria"}, {"formula": "ZrAu2", "space_group": "I4/mmm", "share_of_atoms": 0.068, "formation_energy_eV_per_atom": -0.637, "structure_is_from": "the Materials Project"}], "energy_above_that_mixture_meV_per_atom": 39}, "notes_on_the_results": {"notes": ["No lower state came from starting with parallel spins."]}, "run_times": {"relaxation_and_ground_state": ["Our DFT code, r²SCAN single point, 4 runs (4 atoms): from 5 s (5×5×5 k-mesh, spin-polarised) to 6 s (432 k-points, spin-polarised, light settings) on 4 vCPUs (AMD EPYC), summing to 22 s.", "Our DFT code, r²SCAN relaxation, 2 runs (4 atoms, 4 steps): 7 s (8×8×8 k-mesh) and 12 s (14×14×14 k-mesh) on 4 vCPUs (AMD EPYC).", "Our DFT code, r²SCAN single point with band energies (4 atoms, 9×9×9 k-mesh, bands at 108 k-points): 6 s on 4 vCPUs (Intel Xeon 6975P-C).", "Our DFT code, r²SCAN single point with density of states (4 atoms, 12×12×12 k-mesh): 11 s on 4 vCPUs (Intel Xeon Platinum 8259CL).", "Our DFT code, r²SCAN+SOC single point with density of states (4 atoms, 12×12×12 k-mesh): 3 s on one H100 GPU.", "Together these used 3.9 vCPU-minutes and 3 s of an H100."]}}